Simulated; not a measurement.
{"formula": "CuMn2F9", "space_group": "P-3m1", "property": "magnetic moments under pressure", "method": {"name": "r²SCAN+U (U = 1.7 eV on Mn), from cells of slightly less and more volume with the shape and atoms relaxed, at 0 K", "program": "dft", "known_error": "In our tests of r²SCAN on three strongly magnetic metals, the net moment's fall with pressure was within 12% of the measured one in two of them, but three times too small in YFe₂, and in 29 crystals whose d ln m/d ln V was 1 or more, another meta-GGA found no magnetic order in half, and typically differed by a factor of two in the rest."}, "notes": ["The remaining notes are on the crystal's structure and ground state.", "r²SCAN+U can choose the wrong magnetic order, or give one to a crystal that really has none."], "caution": "The crystal's structure or ground state is in some doubt; see the notes after the results.", "values": {"log_moment_slope_with_log_volume": 0.2, "hydrostatic_bulk_modulus_GPa": 111}, "structure": {"cell": {"a": 5.357, "c": 6.574}, "sites": [["Cu", "1a", 0, 0, 0], ["Mn", "2d", "1/3", "2/3", 0.3303], ["F", "3f", 0.5, 0, 0.5], ["F", "6i", 0.1693, 0.8307, 0.1725]], "relaxed_in": "r²SCAN+U (U = 1.7 eV on Mn)", "starting_structure": "a calculated one, made by putting other elements into a structure from the Materials Project or the Crystallography Open Database and relaxing it with the learned potential PET-OMat"}, "ground_state": {"method": "r²SCAN+U", "program": "dft", "energy_above_hull_meV_per_atom": 33, "magnetic_order": "ferrimagnetic"}, "notes_on_the_results": {"notes": ["With 2% less and more volume (steps of 0.02 in ln V), and the shape and atoms relaxed, in the same magnetic order, the pressure changes by +2.33 and −2.11 GPa, which is a bulk modulus of 111 GPa. Each 1% of volume changes a by 0.33% and c by 0.33%.", "The integral of the spin density's size, which is 0.74 μB per atom, changes by −0.41% when squeezed and by +0.38% when stretched, so d ln m/d ln V is 0.20. The net moment doesn't change.", "The remaining notes are on the crystal's structure and ground state.", "The gap depends on the magnetic order: on the k-points of the final runs in r²SCAN+U, an order with opposed spins at +15.5 meV per Cu or Mn atom has a gap of about 0.3 eV, where the given order has none.", "The crystal comes out as a metal with its U, which suits insulators: a U favours moments, and an order of charges or orbitals that would open a gap can be missed."]}, "run_times": {"this_property": ["r²SCAN+U relaxation in a fixed cell, 5 runs (12 atoms, 486 k-points, spin-polarised): from 14 s (1 step) to 40 s (4 steps) on 16 vCPUs (AMD EPYC), summing to 2.1 min."]}}